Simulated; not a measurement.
{"formula": "CsIrO4", "space_group": "I4_1/a", "property": "band gap", "method": {"name": "HSE06, without phonons or spin–orbit coupling", "program": "dft", "known_error": "In our one test on a magnet of a 4d or 5d metal HSE06's gap was about 2 eV wider than the measured one, and in 44 magnetic insulators of 3d metals it missed by 0.7 eV on average."}, "notes": ["Whether the gap is direct is judged in the zone of the magnetic cell, which is twice as large as the crystal's primitive cell and folds its bands.", "Spin–orbit coupling, which is left out, may change this gap.", "An atomic sphere holds only a third to three quarters of a 4d or 5d ion's spin.", "The remaining notes are on the crystal's structure and ground state.", "The magnetic orders were compared without spin–orbit coupling, which is strong on Ir, and can change which is lowest.", "r²SCAN can choose the wrong magnetic order, or give one to a crystal that really has none."], "caution": "The crystal's structure or ground state is in some doubt; see the notes after the results.", "values": {"band_gap_eV": 2.3, "gap_type": "indirect, but nearly direct", "least_direct_gap_eV": 2.32, "band_gap_with_spin_orbit_eV": null, "sizes_of_the_largest_moments_within_atomic_spheres_μB": {"Ir": 0.59, "O": 0.24}}, "structure": {"origin_choice": 2, "cell": {"a": 6.095, "c": 13.894}, "sites": [["Cs", "4a", 0, 0.25, 0.125], ["Ir", "4b", 0, 0.25, 0.625], ["O", "16f", 0.1018, 0.0355, 0.6973]], "relaxed_in": "r²SCAN", "starting_structure": "a calculated one, made by putting other elements into a structure from the Materials Project or the Crystallography Open Database and relaxing it with the learned potential PET-OMat"}, "ground_state": {"method": "r²SCAN", "program": "dft", "energy_above_hull_meV_per_atom": 94, "band_gap_eV": 1.1, "band_gap_with_spin_orbit_eV": 1.02, "magnetic_order": "antiferromagnetic"}, "notes_on_the_results": {"notes": ["HSE06 with spin–orbit coupling isn't set up here for magnets. The change that the coupling makes in r²SCAN would leave a gap of 2.22 eV, but what it does to this partly filled shell there needn't hold in HSE06.", "The remaining notes are on the crystal's structure and ground state.", "Another structure of this formula, one from Alexandria in space group C2/c, lies 75 meV per atom below the crystal."]}, "run_times": {"this_property": ["HSE06 single point with band energies (24 atoms, 18 k-points, bands at 7 k-points, spin-polarised): 43 s on 32 vCPUs (AMD EPYC)."]}}